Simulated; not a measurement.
{"material": "amorphous SiO₂/largely crystalline HfO₂ with an oxide layer of 50% Pm and 50% Sm, at 10.9×10¹⁴ cations/cm²", "family": "thinner and thicker dipole layers between amorphous silica and largely crystalline hafnia", "design": {"dopant": "Pm", "codopant": "Sm", "share": 50, "cations": 12}, "added_cations_1e14_per_cm2": {"Pm": 5.44, "Sm": 5.44}, "method": "Learned potentials made this structure. NEP89 quenched the two films, and PET-MAD relaxed them, and then, with every mass set to 25 u, melted the middle of the stack at 5000 K, held it at 3200 K for 4.5 ps, cooled it to 1400 K in 9 ps and then to 100 K, and relaxed it. r²SCAN in our DFT code at 500 eV (PAW, Γ point, dipole correction) then relaxed it for up to 12 steps, towards 0.12 eV/Å. Atoms tagged 0 stayed where the potentials put them, and those tagged 2 moved as one body. The undoped stacks' and crystalline oxides' values were calculated beforehand in our DFT code, with the same PAW files. A threshold shift is the vacuum step of a blank, which is the same stack with a layer of HfO₂, less this stack's. The learned potential is poor for open 4f shells, so it melted La in place of Pm, and only the DFT relaxation tells the two apart. There Pm is trivalent, with its 4f electrons held in the core, so their levels are left out of the gap. The learned potential is poor for open 4f shells, so it melted Y in place of Sm, and only the DFT relaxation tells the two apart. There Sm is trivalent, with its 4f electrons held in the core, so their levels are left out of the gap. The blank's layer has as many cations as this one. What HSE06 adds to the blank is taken from a blank with eight. No cell was tested for whether bonds still join the silica to the hafnia.", "check_against_measurements": "At this dose the method failed its check. With La, Al and Y, mean shifts from the blank were 0.37 V off, where predicting no shift gives 0.29, though the three came out in the measured order. From the stack with no layer, which wasn't the check's zero, they were 0.20 V off. The measured values were interpolated or scaled from other doses, and the other elements and quantities are unchecked at this one. No measured shift was compared for Pm. No measured shift was compared for Sm.", "limits": "There is no silicon channel, gate metal or fixed charge, and the layer was put at the interface by hand. The potentials have no explicit long-range electrostatics. PET-MAD's energies favour large dipoles more than r²SCAN's do, so it probably exaggerates differences between layers. The slab's free faces can set its gap. The melt's height is fixed by an assumed volume for each oxide, which the added thickness mostly repeats.", "note": "This is one small glass. Its step scatters from glass to glass by 0.6 to 1.2 V, depending on the layer, so only the mean of many is a prediction. A state's shares are as our DFT code divides it among the atoms, and another division would give other shares.", "caution": "Some of these results are doubtful; see the notes after them.", "zero_of_the_shifts": "The blank only adds HfO₂ to HfO₂, which should shift nothing, yet its vacuum step lies 0.41 ± 0.05 V from that of the stack with no layer, for an unknown cause. So the zero of these shifts is unsure by about that much, and those from the blank were mostly more negative than the measured ones.", "threshold_shift_of_all_cells_V": {"mean": -0.766, "standard_error": 0.071, "cells": 128, "mean_from_the_stack_with_no_layer": -0.356}, "r2SCAN": {"vacuum_step_hafnia_less_silica_eV": -0.347, "slab_gap_eV": 4.019, "highest_filled_state_shares": {"Si": 0.01, "O": 0.94, "Hf": 0.01, "Sm": 0.01, "Pm": 0.04}, "lowest_empty_state_shares": {"Si": 0.02, "O": 0.35, "Hf": 0.0, "Sm": 0.22, "Pm": 0.4}, "threshold_shift_V": -1.157, "largest_force_left_eV_per_angstrom": 0.065, "dopants": {"Pm": {"effective_coordination_number": 5.21, "oxygen_bond_angstrom": 2.383, "share_of_its_oxygens_on_Si": 0.48, "share_of_its_oxygens_on_Hf": 0.48}, "Sm": {"effective_coordination_number": 6.03, "oxygen_bond_angstrom": 2.367, "share_of_its_oxygens_on_Si": 0.27, "share_of_its_oxygens_on_Hf": 0.7}}, "Si_O_Si_bridges": 41, "oxygens_on_one_Si": 14, "O_O_bonds": 0}, "structure_from_the_learned_potentials": {"cell_angstrom": [10.5, 10.5, 31.0], "elements": "Si O Si O O O O O O Si O O Si O O O Si O O O Si O O O Si O O O O O Si O Si Si Si Si Si Si O O O O O Si Si O O O Si O O Si O Si Si O O Si O Si O O O O Si O O O O O Si O O Hf O O O O O O O O Hf Hf O Hf O O Hf O O O O O O O O O Hf Hf Hf Hf Hf Hf Hf O Hf O O O O O Hf Hf Hf Hf O O O Hf O O O Hf O O O Hf O O O O O Hf Hf O O O O Hf O Hf O O Sm O O O O Pm Sm O O Pm O O O Sm Sm Pm Sm O Pm O O O Pm Pm O O O O Sm O", "tags": "001010011000010001111111000001010000111000110110110101100110010001101110211221221112112121212112221212111221111211212211222211222212122112121221111111111111111111111111111111", "positions_angstrom": [[4.132, 8.754, 6.042], [2.688, 8.373, 5.34], [0.451, 2.968, 17.259], [7.721, 10.191, 6.403], [2.133, 5.593, 17.708], [3.812, 10.216, 6.65], [1.936, 1.716, 6.16], [3.858, 3.106, 10.23], [6.59, 9.503, 11.211], [5.612, 3.394, 6.754], [0.353, 2.418, 8.25], [10.269, 0.332, 6.756], [8.254, 7.881, 8.577], [9.279, 2.803, 10.415], [8.756, 3.938, 8.012], [3.432, 5.638, 8.46], [9.342, 2.672, 8.843], [2.19, 1.222, 10.985], [1.926, 10.479, 13.379], [6.313, 3.157, 11.062], [4.619, 6.463, 11.009], [5.365, 5.338, 10.119], [8.176, 2.734, 12.793], [1.326, 6.424, 10.044], [0.407, 1.832, 6.712], [3.043, 1.366, 8.43], [9.001, 9.326, 8.56], [4.945, 4.82, 6.33], [0.233, 7.231, 5.661], [1.735, 8.083, 12.324], [9.237, 6.753, 6.1], [3.743, 7.488, 10.084], [8.638, 3.799, 6.385], [2.546, 6.866, 9.085], [3.883, 5.871, 6.905], [1.753, 7.31, 6.187], [2.757, 9.039, 13.103], [6.532, 2.632, 12.606], [4.677, 0.595, 10.34], [9.83, 2.774, 5.884], [2.514, 5.866, 6.01], [5.71, 3.415, 8.358], [8.253, 5.296, 14.981], [1.669, 1.35, 12.521], [7.04, 8.724, 6.184], [5.765, 3.385, 13.83], [9.807, 1.803, 17.417], [8.46, 1.379, 8.366], [5.331, 3.746, 9.909], [10.406, 4.34, 12.161], [4.424, 7.41, 6.93], [7.221, 8.043, 11.482], [5.634, 8.903, 5.38], [9.824, 5.264, 15.33], [9.6, 2.945, 11.998], [9.16, 6.843, 7.723], [8.917, 5.226, 5.672], [3.42, 1.555, 9.978], [8.021, 7.458, 10.129], [3.354, 1.25, 6.861], [6.888, 8.104, 7.705], [3.231, 8.334, 14.49], [7.098, 3.296, 6.088], [4.581, 2.198, 6.35], [8.854, 0.055, 7.516], [2.48, 2.512, 13.323], [5.946, 1.086, 12.623], [1.863, 7.658, 7.807], [1.87, 2.375, 16.705], [4.156, 9.547, 12.381], [5.323, 10.422, 11.669], [8.114, 7.74, 5.437], [9.236, 1.576, 25.606], [8.938, 6.607, 18.244], [5.366, 5.11, 21.794], [6.428, 1.574, 25.656], [9.237, 5.078, 25.603], [8.142, 5.097, 22.027], [1.498, 3.325, 23.844], [3.993, 8.574, 25.607], [5.564, 0.389, 20.384], [8.222, 8.57, 22.04], [3.956, 10.177, 21.511], [0.032, 10.323, 25.232], [2.82, 6.784, 19.92], [6.866, 5.002, 20.409], [3.988, 1.581, 25.602], [3.171, 3.876, 19.651], [7.865, 1.575, 24.133], [8.149, 8.364, 17.807], [4.029, 6.824, 23.647], [5.362, 9.4, 17.978], [9.243, 8.576, 25.606], [7.578, 5.097, 18.145], [2.789, 5.066, 21.982], [3.985, 5.078, 25.607], [6.426, 5.074, 25.657], [4.022, 3.332, 23.647], [8.855, 0.016, 17.822], [5.282, 6.825, 25.233], [1.535, 5.138, 19.671], [2.616, 5.076, 24.131], [9.604, 3.301, 21.585], [9.514, 6.965, 21.505], [4.124, 6.803, 21.466], [6.748, 3.325, 23.843], [0.034, 6.825, 25.228], [5.106, 3.424, 16.908], [0.154, 9.784, 18.162], [0.14, 5.001, 21.277], [8.0, 1.535, 22.023], [9.274, 3.324, 23.649], [4.021, 3.507, 21.484], [4.548, 8.865, 16.253], [7.864, 5.075, 24.132], [7.116, 1.655, 20.19], [9.276, 10.324, 23.649], [1.178, 5.076, 25.654], [0.056, 6.767, 19.42], [9.492, 10.305, 21.581], [1.177, 1.574, 25.66], [6.434, 8.576, 25.658], [6.751, 10.324, 23.841], [5.277, 3.325, 25.23], [8.283, 3.372, 20.083], [0.129, 8.704, 21.177], [6.752, 6.826, 23.846], [5.284, 10.323, 25.231], [1.501, 10.326, 23.844], [4.027, 10.322, 23.65], [0.006, 1.544, 21.355], [9.277, 6.826, 23.646], [0.387, 3.809, 18.632], [2.62, 8.576, 24.133], [2.614, 1.576, 24.133], [3.301, 1.63, 21.947], [5.24, 8.493, 21.383], [1.504, 6.827, 23.839], [8.79, 10.344, 15.872], [0.028, 3.324, 25.233], [3.984, 0.453, 16.049], [7.869, 8.575, 24.134], [1.184, 8.574, 25.656], [2.808, 8.544, 22.016], [1.91, 6.879, 15.948], [10.177, 3.814, 16.01], [2.985, 10.313, 19.756], [2.54, 8.691, 17.156], [10.01, 6.379, 16.538], [1.186, 10.313, 16.044], [3.823, 2.702, 15.258], [8.035, 6.806, 20.124], [6.08, 8.238, 15.051], [8.537, 8.3, 15.101], [0.496, 5.734, 14.276], [4.366, 6.766, 16.41], [8.287, 10.357, 19.905], [2.082, 4.64, 13.02], [6.56, 8.624, 19.709], [10.453, 6.878, 11.744], [1.633, 8.638, 19.394], [0.087, 1.721, 12.498], [5.247, 6.121, 14.321], [5.483, 6.394, 19.615], [3.79, 5.815, 12.238], [5.695, 3.154, 20.191], [7.543, 3.303, 16.729], [4.361, 1.08, 18.327], [8.353, 7.927, 12.609], [0.389, 8.496, 15.151], [3.233, 4.84, 14.795], [5.906, 7.126, 11.827], [4.254, 5.305, 18.045], [7.133, 1.436, 18.128]]}, "structure_after_r2SCAN": {"cell_angstrom": [10.5, 10.5, 31.0], "elements": "Si O Si O O O O O O Si O O Si O O O Si O O O Si O O O Si O O O O O Si O Si Si Si Si Si Si O O O O O Si Si O O O Si O O Si O Si Si O O Si O Si O O O O Si O O O O O Si O O Hf O O O O O O O O Hf Hf O Hf O O Hf O O O O O O O O O Hf Hf Hf Hf Hf Hf Hf O Hf O O O O O Hf Hf Hf Hf O O O Hf O O O Hf O O O Hf O O O O O Hf Hf O O O O Hf O Hf O O Sm O O O O Pm Sm O O Pm O O O Sm Sm Pm Sm O Pm O O O Pm Pm O O O O Sm O", "tags": "001010011000010001111111000001010000111000110110110101100110010001101110211221221112112121212112221212111221111211212211222211222212122112121221111111111111111111111111111111", "positions_angstrom": [[4.132, 8.754, 6.042], [2.688, 8.373, 5.34], [0.288, 3.364, 16.729], [7.721, 10.191, 6.403], [2.287, 5.888, 17.3], [3.812, 10.216, 6.65], [1.936, 1.716, 6.16], [3.839, 3.36, 10.153], [6.712, 9.796, 11.057], [5.612, 3.394, 6.754], [0.353, 2.418, 8.25], [10.269, 0.332, 6.756], [8.254, 7.881, 8.577], [9.204, 2.767, 10.399], [8.756, 3.938, 8.012], [3.432, 5.638, 8.46], [9.342, 2.672, 8.843], [2.206, 1.371, 10.83], [2.045, 10.777, 13.228], [6.31, 3.423, 11.057], [4.811, 6.685, 10.79], [5.553, 5.556, 9.882], [8.215, 2.96, 12.777], [1.468, 6.374, 10.174], [0.407, 1.832, 6.712], [3.043, 1.366, 8.43], [9.001, 9.326, 8.56], [4.945, 4.82, 6.33], [0.233, 7.231, 5.661], [1.779, 8.43, 12.03], [9.237, 6.753, 6.1], [3.816, 7.619, 9.897], [8.638, 3.799, 6.385], [2.546, 6.866, 9.085], [3.883, 5.871, 6.905], [1.753, 7.31, 6.187], [2.824, 9.338, 12.826], [6.586, 2.88, 12.576], [4.84, 0.964, 10.238], [9.83, 2.774, 5.884], [2.514, 5.866, 6.01], [5.71, 3.415, 8.358], [8.094, 5.75, 14.457], [1.711, 1.609, 12.354], [7.04, 8.724, 6.184], [5.864, 3.681, 13.789], [9.556, 2.349, 17.042], [8.46, 1.379, 8.366], [5.364, 3.945, 9.854], [10.322, 4.568, 11.888], [4.424, 7.41, 6.93], [7.327, 8.345, 11.402], [5.634, 8.903, 5.38], [9.663, 5.642, 14.809], [9.6, 3.144, 11.919], [9.16, 6.843, 7.723], [8.917, 5.226, 5.672], [3.474, 1.772, 9.913], [8.095, 7.546, 10.14], [3.354, 1.25, 6.861], [6.888, 8.104, 7.705], [3.332, 8.628, 14.18], [7.098, 3.296, 6.088], [4.581, 2.198, 6.35], [8.854, 0.055, 7.516], [2.579, 2.819, 12.967], [6.009, 1.328, 12.586], [1.863, 7.658, 7.807], [1.624, 2.641, 16.142], [4.222, 9.823, 12.102], [5.442, 10.714, 11.54], [8.114, 7.74, 5.437], [9.397, 1.966, 25.213], [9.03, 6.873, 17.847], [5.489, 5.465, 21.451], [6.588, 1.964, 25.264], [9.398, 5.469, 25.211], [8.287, 5.468, 21.659], [1.658, 3.715, 23.452], [4.153, 8.965, 25.214], [5.748, 0.761, 20.07], [8.334, 8.957, 21.603], [4.088, 10.581, 21.118], [0.192, 10.713, 24.84], [2.962, 7.074, 19.505], [6.978, 5.36, 20.091], [4.148, 1.971, 25.209], [3.198, 4.188, 19.306], [8.025, 1.966, 23.74], [8.388, 8.684, 17.413], [4.189, 7.214, 23.255], [5.583, 9.714, 17.564], [9.404, 8.967, 25.214], [7.553, 5.424, 17.706], [2.939, 5.46, 21.631], [4.145, 5.469, 25.215], [6.587, 5.464, 25.265], [4.183, 3.722, 23.254], [8.947, 0.422, 17.407], [5.442, 7.216, 24.84], [1.614, 5.479, 19.18], [2.777, 5.467, 23.738], [9.736, 3.679, 21.205], [9.674, 7.33, 21.107], [4.248, 7.173, 21.087], [6.908, 3.716, 23.451], [0.195, 7.216, 24.836], [5.15, 3.629, 16.672], [0.318, 10.375, 17.696], [0.262, 5.372, 20.844], [8.168, 1.928, 21.637], [9.434, 3.714, 23.257], [4.11, 3.874, 21.1], [4.711, 9.122, 15.886], [8.025, 5.466, 23.74], [7.253, 2.062, 19.815], [9.437, 10.714, 23.256], [1.338, 5.466, 25.262], [0.177, 7.14, 18.963], [9.646, 10.718, 21.194], [1.338, 1.965, 25.268], [6.594, 8.967, 25.266], [6.911, 10.715, 23.448], [5.437, 3.716, 24.838], [8.408, 3.768, 19.708], [0.231, 9.082, 20.792], [6.913, 7.217, 23.454], [5.445, 10.714, 24.838], [1.661, 10.716, 23.452], [4.188, 10.712, 23.257], [0.161, 1.94, 20.939], [9.438, 7.217, 23.254], [0.371, 4.303, 18.04], [2.78, 8.967, 23.74], [2.774, 1.966, 23.741], [3.399, 2.01, 21.589], [5.346, 8.886, 21.11], [1.664, 7.218, 23.446], [8.604, 10.78, 15.511], [0.188, 3.714, 24.84], [3.988, 0.716, 15.764], [8.03, 8.966, 23.741], [1.344, 8.964, 25.263], [2.907, 8.948, 21.567], [1.957, 7.129, 15.492], [10.013, 4.175, 15.446], [3.226, 10.741, 19.314], [2.705, 8.94, 16.804], [9.926, 6.694, 16.047], [1.508, 10.575, 15.748], [3.733, 3.051, 15.008], [8.206, 7.093, 19.737], [6.208, 8.512, 14.646], [8.621, 8.717, 14.893], [0.351, 6.153, 13.767], [4.557, 7.039, 16.024], [8.471, 10.81, 19.501], [2.146, 4.944, 12.453], [6.775, 9.0, 19.469], [10.447, 7.212, 11.724], [1.803, 9.034, 19.018], [0.138, 1.967, 12.432], [5.428, 6.368, 14.036], [5.632, 6.825, 19.366], [4.075, 5.984, 12.02], [5.796, 3.535, 19.834], [7.494, 3.598, 16.348], [4.708, 1.324, 17.916], [8.497, 8.315, 12.487], [0.428, 8.889, 14.835], [3.181, 5.231, 14.402], [6.022, 7.41, 11.671], [4.46, 5.631, 17.764], [7.11, 1.796, 17.773]]}, "notes_on_the_results": {"known_limit": "Where our DFT code holds a lanthanide's 4f shell in the core, it uses pslibrary's PAW files with an added f projector. That projector was set by agreement with VASP, so a repeat in VASP isn't wholly independent. "}, "run_times": ["melt and quench of 2 cells with the learned potential PET-MAD, 64 runs (174 atoms): 3,325 to 5,804 s each on 4 vCPUs (AMD EPYC, Intel Xeon).", "r²SCAN relaxation in our DFT code, 128 runs (174 atoms): 193 to 1,130 s each on 16 vCPUs (AMD EPYC, Intel Xeon).", "HSE06 single point in our DFT code, 4 runs (174 atoms): 570 to 1,102 s each on 16 vCPUs (AMD EPYC, Intel Xeon)."]}